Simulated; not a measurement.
{"step": "CoCp(CO)2* → Co(CO)2* + (Cp)*", "covered_by": "H*, 24 in the cell, or 15.4 a nm²", "abbreviations": {"Cp": "cyclopentadienyl, C5H5"}, "face": "CoSi(100)", "about": "Part of a network of reactions for the thermal atomic layer deposition of CoSi on itself. The slab was cut from the crystal at rev-vdW-DF2's lattice (a = 4.419 Å), and is 7.5 Å thick, with its lowest 50% of atoms held and Co and Si outermost. In rev-vdW-DF2 it had the lowest surface energy, by only 1 to 3%, of 29 endings of 6 low-index faces that aren't polar, each in its smallest cell, at chemical potentials midway between those of the film's equilibria with its two neighbouring solids. In rev-vdW-DF2's tests of this slab with Cl, CO and an adatom, a finer k-mesh than the energies' moved an energy of adsorption by up to 0.008 eV (0.5%), a wider cell (where the site was the same) by 0.005 eV (0.3%), and more held layers by 0.01 eV (0.7%), where the percentages are of those energies' mean size. The clean slab has no moment in rev-vdW-DF2, but r²SCAN+rVV10 has a magnetic state that is 20 meV an atom lower, which isn't used.", "method": "Plane-wave PAW DFT in our DFT code. rev-vdW-DF2 made the structures and vibrations, from starts that learned potentials proposed, and r²SCAN+rVV10, optB88-vdW and RPBE are single points on those structures. optB88-vdW is close kin to rev-vdW-DF2, so their agreement shows little. RPBE has no dispersion, so it binds large fragments too weakly, to the slab and to each other. A star marks what is adsorbed. Energies are electronic, with no zero-point energy unless they say so. PET-MAD ran with D3 dispersion. The slab is Co64Si64, with its lowest 64 atoms held, in a cell of 1.56 nm² by 27.5 Å, with a dipole correction. Its k-mesh is 2×2 shifted for structures and 2×2 shifted for energies, which are extrapolated from a Gaussian smearing of 0.2 eV. Each energy had a search for lower electronic states. rev-vdW-DF2's also tested for a magnet, and the other methods have spin only where it found one. In a bond or a structure the slab's atoms are marked (s) and the layer's (l), and z is from the slab's highest atom under the layer alone. Atoms count as bonded within 1.22 times the sum of their covalent radii plus 0.1 Å, and hollows of different stacking aren't told apart. Wavenumbers are with the slab held still, so by the reduced mass the stretch of a bond to one of its atoms is too low, by up to about half where that atom is much the lighter. The layer is held still too, so the stretch of a heavy atom's bond to one of its light atoms can be several times too low. The layer's copies are spectators, and whatever the equation names is added to them. Every structure has that same count, which stay whole on the slab but are arranged anew, and its energy is taken against the layer alone, as its own search arranged it, which needn't be the lowest way. What is added can squeeze the spectators into the rest of a small cell, which can cost more than on a wide face at this coverage. Only a metal atom that is added, bare or in a complex, may bond to spectators, and not if one of its ligands is their like. Any other bond to one counts as another species, and so as another step. Whether such a layer would form, or last at a process's temperature, isn't tested here. Each reactant and product is at its lowest found, in a cell of its own with the whole layer. But CoCp(CO)2* was sought by landing the free molecule, so a lower form may lie behind a barrier. A path may pass through such a form, and the values still count from the given one.", "the_layer_alone_in_rev-vdW-DF2": {"copies_by_their_bonds": {"H to 1 Co and 1 Si": 24}}, "search": "The learned potential PET-MAD began 64 scans, tried tops in 96 further arrangements of the spectators, and refined the lowest. DFT tried 4 of its lowest paths, and a lower one may exist. Moves between sites, of the spectators too, are taken to be faster than the step.", "known_errors": ["Against 15 barriers of small molecules on Ru, Rh, Ir and NiAl, derived from measurements (three are those of functionals that match molecular beams, one of them RPBE), the mean absolute error was 0.41 eV (46% of the mean size) in rev-vdW-DF2, 0.50 (55%) in r²SCAN+rVV10, 0.35 (39%) in optB88-vdW and 0.16 (18%) in RPBE. On average rev-vdW-DF2 put the 7 from the gas 0.56 eV (77%) too low, the 5 splittings on the surface 0.29 eV (31%) too low and the 3 recombinations 0.28 eV (22%) too high. In rev-vdW-DF2, 29 differences between them of over 0.2 eV (0.87 on average) were 58% off, and 86% had the right sign. So rev-vdW-DF2 missed our pass mark (0.2 eV and 25%, with differences under 50% off and 85% right in sign). RPBE met it. Trends between faces are barely tested. No measured case had a halogen, a precursor or a large ligand, or was on Mo or a silicide.", "In all 26 whole reactions that were checked against tabulated enthalpies (of metal halides, carbonyls and RuO₄), all four methods put the way from the gaseous precursor to the film too far uphill, by a mean 1.6 to 1.9 eV a molecule (47% to 57% of the mean size). Their spread doesn't show this error, and how it's shared among the steps is unknown.", "That check is of clean faces. Among spectators only two values were checked, water's binding among O on Ru and CO's barrier to burning among O on Rh (with 0.44 of a layer, against the measured 0.5), and the mean absolute error was 0.18 eV (20% of the mean size) in rev-vdW-DF2, 0.33 (37%) in r²SCAN+rVV10, 0.18 (21%) in optB88-vdW and 0.27 (30%) in RPBE. These are too few for a pass.", "A lower arrangement may exist. A fragment that is no step's reactant has seldom had such a start.", "Of 161 random states and tops on covered faces, a search twice as long from another seed found one lower by over 0.1 eV for 29 (18%), by 1.12 eV at most, and only a higher one for 25. It found one for 1 of the 2 that had none.", "In 14 random cases with no spin in the narrower cells, VASP's r²SCAN+rVV10 gave the saddles' heights over their two ends within 0.008 eV of this program's on average (1.0% of their mean size), and 0.04 eV at worst."], "outcome": "On the lowest proposed path DFT couldn't converge this step's saddle, so the barrier is only an estimate, which may be too high or too low. The top is no stationary point: DFT relaxed it with its reacting coordinates held where PET-MAD's path was highest, and with springs on any other bond within the adsorbate that was about to part. Its distances from the slab were held too, as a first relaxation slid away from that point or was otherwise unsound. ", "entrance": "PET-MAD pressed the molecule through the layer onto the slab and lifted it off in several ways, and DFT relaxed only the highest point of the lowest one or two, with the height of its centre held and springs that keep its bonds from stretching far, which can raise it. A point whose layer then moved by over 0.8 Å is passed over, so the easiest way in may be lower. It lay 3.7 Å from the slab, and at -0.32 eV against the free molecule in rev-vdW-DF2. So no clear barrier over the gas was seen, but the potential may hide one further in.", "in_rev-vdW-DF2": {"apart": {"CoCp(CO)2*": "Co to 1 Co and 1 Si; C to 1 Co"}, "at_the_top": {"bonds_to_the_slab_Å": {"Co1–Si(s)": [2.11, 2.37], "Co1–Co(s)": [2.48, 2.75], "C14–Co(s)": [1.8]}, "own_bonds_Å": {"C2–C4": 1.47, "C4–C6": 1.36, "C6–C8": 1.46, "C2–C10": 1.39, "C8–C10": 1.4, "Co1–C12": 1.78, "C12–O13": 1.16, "Co1–C14": 2.06, "C14–O15": 1.18}, "bader_charge_e": -0.61, "bader_charges_e": {"Co1": 0.01, "C2": -0.05, "C4": -0.06, "C6": -0.04, "C8": -0.02, "C10": -0.03, "C12": 0.91, "O13": -1.11, "C14": 0.73, "O15": -1.09}, "work_function_eV": {"the_layer_alone": 4.58, "with_it": 5.01}, "moment_of_the_cell_μB": 0.9, "wavenumbers_cm-1": "15i 36 50 66 83 90 114 139 147 160 210 221 258 301 380 420 425 445 489 496 517 521 618 680 775 804 835 856 899 965 997 1053 1120 1187 1249 1352 1372 1496 1828 1971 3118 3125 3134 3150 3171", "to_the_nearest_spectators_Å": ["Co1–H(l) 1.60", "H5–H(l) 1.74", "H3–H(l) 2.11"]}}, "notes": ["On the clean face's lowest proposed path DFT found no saddle, as it only rises towards the products, so there is no top to compare.", "In RPBE the reactant lies above the free molecule at this structure, so barriers and rates from that state mean little there."], "doubts": ["Some of these results are doubtful; see the notes after them."], "notes_on_the_results": {"doubts": ["The top has a moment, but r²SCAN+rVV10 would make the whole slab a magnet. So that method ran without spin, and its energy includes rev-vdW-DF2's change with spin, of -0.11 eV."]}, "run_times": ["a search for a fragment's layers with the learned potential PET-MAD (165 atoms): 6,448 s on 16 vCPUs (Intel Xeon).", "anneals by molecular dynamics, and relaxations with a learned potential, and not DFT (152 atoms): 93 s on one shared H100.", "relaxations with a learned potential, and not DFT (152 atoms): 2 s on one shared H100.", "rev-vdW-DF2 relaxation of a slab in our DFT code, 4 runs (152 atoms): 98 to 201 s each on 16 vCPUs (AMD EPYC).", "rev-vdW-DF2 single point on a slab in our DFT code, with a search for lower electronic states, 5 runs (152 to 167 atoms): 54 to 2,720 s each on 16 vCPUs (AMD EPYC, Intel Xeon).", "a search for a fragment's poses with the learned potential PET-MAD (143 atoms): 3,022 s on 16 vCPUs (AMD EPYC).", "a search for a step's saddles with the learned potential PET-MAD, 2 runs (143 to 167 atoms): 8,593 to 10,503 s each on 16 vCPUs (AMD EPYC, Intel Xeon).", "a search for a fragment's poses among spectators with the learned potential PET-MAD (167 atoms): 2,126 s on 16 vCPUs (Intel Xeon).", "rev-vdW-DF2 search for a saddle and its ends in our DFT code, with the learned potential PET-MAD choosing the steps (167 atoms): 35,333 s on 16 vCPUs (Intel Xeon).", "r²SCAN+rVV10 single point on a slab in our DFT code, with a search for lower electronic states, 2 runs (152 to 167 atoms): 301 to 1,092 s each on 16 vCPUs (AMD EPYC, Intel Xeon).", "optB88-vdW single point on a slab in our DFT code, with a search for lower electronic states, 2 runs (152 to 167 atoms): 184 to 4,771 s each on 16 vCPUs (Intel Xeon).", "RPBE single point on a slab in our DFT code, with a search for lower electronic states, 2 runs (152 to 167 atoms): 128 to 1,830 s each on 16 vCPUs (Intel Xeon).", "rev-vdW-DF2 relaxation of a held top in our DFT code, with the learned potential PET-MAD choosing the steps (167 atoms): 799 s on 16 vCPUs (Intel Xeon).", "rev-vdW-DF2 force constants of an adsorbate by finite differences in our DFT code, 3 runs (167 atoms): 2,806 to 5,917 s each on 16 vCPUs (Intel Xeon)."]}